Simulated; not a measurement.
{"formula": "Hf4SnSb7", "space_group": "Pm", "property": "Mössbauer parameters", "of": {"nucleus": "121Sb"}, "method": {"name": "r²SCAN", "program": "dft", "known_error": "In our tests its isomer shifts missed 16 measured ones by 0.5 mm/s on average, and its quadrupole couplings missed 83 measured ones of various elements, three of them Sb's, by 10% in the median."}, "notes": ["The parameters are for atoms at rest. Velocities are for the γ ray of 37.13 keV. The coupling is eQVzz, for the ground level's tabulated quadrupole moment Q of −543 mb (Stone, IAEA, INDC(NDS)-0833, 2021). A site's number counts its element's sites in the structure's order.", "The isomer shift is against InSb, from the density at the nucleus by a straight line that is fitted to the measured shifts of 16 sites. In our tests that line put InSb itself at +0.47 mm/s, and not at zero. How well it ranks similar crystals hasn't been tested.", "Spin–orbit coupling is left out, which can move the gradients at and beside Hf, Sn and Sb. In our tests it moved some heavy elements' by next to nothing, and Bi's in Bi₂Se₃ by over half.", "The remaining notes are on the crystal's structure and ground state.", "r²SCAN puts grey tin, the reference for Sn, about 0.1 eV per atom too far below white tin, the metal (against the real difference in Mehl et al., arXiv:2010.07168). So a metal's formation energy can be about 0.1 eV too high for each Sn atom, as our fit to measured intermetallics also finds, with a wide scatter. That changes its energy above the hull only where elemental Sn is a competing phase."], "structure": {"cell": {"a": 7.392, "b": 3.999, "c": 9.647, "beta": 89.98}, "sites": [["Hf", "1a", 0, 0, 0], ["Hf", "1a", 0.5006, 0, 0.8186], ["Hf", "1b", 0.0243, 0.5, 0.4951], ["Hf", "1b", 0.5224, 0.5, 0.3225], ["Sn", "1a", 0.8968, 0, 0.7064], ["Sb", "1a", 0.3303, 0, 0.5104], ["Sb", "1a", 0.3949, 0, 0.1134], ["Sb", "1a", 0.8297, 0, 0.3076], ["Sb", "1b", 0.1315, 0.5, 0.2049], ["Sb", "1b", 0.1876, 0.5, 0.8076], ["Sb", "1b", 0.6391, 0.5, 0.6153], ["Sb", "1b", 0.6931, 0.5, 0.0085]], "relaxed_in": "r²SCAN", "starting_structure": "a guess, made by putting other elements into another crystal's structure, and relaxing or resizing it with learned potentials"}, "values": {"sites": {"Sb1": {"isomer_shift_mm_per_s": 0.4, "quadrupole_coupling_mm_per_s": -4.36, "Vzz_1e21_V_per_m2": 9.94, "asymmetry": 0.23, "Vzz_axis": "at 52° to its shortest bond (to Hf)"}, "Sb2": {"isomer_shift_mm_per_s": -0.59, "quadrupole_coupling_mm_per_s": 13.18, "Vzz_1e21_V_per_m2": -30.1, "asymmetry": 0.23, "Vzz_axis": "at 87° to its shortest bond (to Sb)"}, "Sb3": {"isomer_shift_mm_per_s": 0.46, "quadrupole_coupling_mm_per_s": -4.25, "Vzz_1e21_V_per_m2": 9.69, "asymmetry": 0.44, "Vzz_axis": "at 54° to its shortest bond (to Hf)"}, "Sb4": {"isomer_shift_mm_per_s": -0.46, "quadrupole_coupling_mm_per_s": 13.3, "Vzz_1e21_V_per_m2": -30.3, "asymmetry": 0.21, "Vzz_axis": "at 34° to its shortest bond (to Hf)"}, "Sb5": {"isomer_shift_mm_per_s": 0.59, "quadrupole_coupling_mm_per_s": -4.27, "Vzz_1e21_V_per_m2": 9.74, "asymmetry": 0.49, "Vzz_axis": "at 53° to its shortest bond (to Hf)"}, "Sb6": {"isomer_shift_mm_per_s": 0.18, "quadrupole_coupling_mm_per_s": 9.62, "Vzz_1e21_V_per_m2": -21.9, "asymmetry": 0.27, "Vzz_axis": "at 88° to its shortest bond (to Sn)"}, "Sb7": {"isomer_shift_mm_per_s": 0.37, "quadrupole_coupling_mm_per_s": -5.22, "Vzz_1e21_V_per_m2": 11.9, "asymmetry": 0.32, "Vzz_axis": "at 57° to its shortest bond (to Hf)"}}, "mean_isomer_shift_mm_per_s": 0.13}, "ground_state": {"method": "r²SCAN", "program": "dft", "energy_above_hull_meV_per_atom": 12, "magnetic_order": "none"}, "notes_on_the_results": {"notes": ["By Löwdin's projections, Sb2's valence shell holds 1.60 s and 3.33 p electrons, of which the p orbital along the axis of Vzz holds 1.31 electrons, and the two across it 1.01 each on average; Sb4's valence shell holds 1.59 s and 3.34 p electrons, of which the p orbital along the axis of Vzz holds 1.31 electrons, and the two across it 1.01 each on average; Sb6's valence shell holds 1.55 s and 3.40 p electrons, of which the p orbital along the axis of Vzz holds 1.29 electrons, and the two across it 1.05 each on average. These counts move charge from anions to cations, so they compare only between sites with like neighbours, and to about 0.03 electron. In our tests such counts followed large changes of a gradient, but not always those of about 10%. In a few test crystals an s electron was worth about −19 mm/s of shift, and a p electron +1."]}, "run_times": {"this_property": ["r²SCAN single point with electric field gradients, 2 runs (12 atoms): 28 s (320 k-points) and 63 s (660 k-points) on 16 vCPUs (AMD EPYC).", "r²SCAN single point (12 atoms, 320 k-points): 50 s on 16 vCPUs (AMD EPYC).", "Together these used 38 vCPU-minutes."]}}